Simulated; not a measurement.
{"formula": "As2O5", "space_group": "P2_12_12_1", "property": "Seebeck coefficient against doping and temperature", "of": {"carriers": "electrons"}, "method": {"name": "Boltzmann equation at a constant relaxation time, on HSE06's bands with spin–orbit coupling, as our own script fitted them to its levels and r²SCAN's", "program": "The DFT code and BoltzTraP2 26.3.1", "known_error": "In our only tests with gaps over 1 eV in r²SCAN, on three oxides and TiCoSb, whose gaps reach 2.2 eV, it fell short of all 14 measured coefficients, typically by a third. Our checks add no k-points between the lines that a note describes, so a value can occasionally be off by several times what they show, above all where many bands cross near an edge, as in a supercell."}, "notes": ["Each mass is that of one parabolic band with as many electrons and the same conductivity or Seebeck coefficient.", "The values without an axis are for grains of all orientations side by side.", "While one sign of carrier conducts, the coefficient depends on how the relaxation time changes with energy, and not on its length. The second set of values has scattering in proportion to the density of states, which in doped crystals missed measurements by more, nearly always falling short, and sometimes had the wrong sign.", "The highest power factor is sought among the dopings of 10¹⁷ to 10²¹ per cm³ that give the coefficient the carriers' own sign, and leave the Fermi level within 0.5 eV of the gap.", "Doping only moves the Fermi level in the static crystal's bands, which is crude at 10²¹ per cm³. Phonon drag and polarons are left out, and whether the crystal can be so doped or so heated isn't calculated.", "The remaining notes are on the crystal's structure and ground state.", "The gap in r²SCAN is typically 20 to 30% too narrow, by our tests."], "structure": {"cell": {"a": 4.643, "b": 8.49, "c": 8.692}, "sites": [["As", "4a", 0.1156, 0.0326, 0.284], ["As", "4a", 0.1221, 0.6528, 0.902], ["O", "4a", 0.0492, 0.0049, 0.4748], ["O", "4a", 0.0965, 0.3161, 0.5408], ["O", "4a", 0.1392, 0.1088, 0.7538], ["O", "4a", 0.1755, 0.52, 0.3306], ["O", "4a", 0.2109, 0.2233, 0.2525]], "relaxed_in": "r²SCAN", "starting_structure": "a measured one from the Crystallography Open Database"}, "values": {"net_doping_per_cm3": [1e+18, 1e+19, 1e+20, 1e+21], "seebeck_coefficient_microvolt_per_K": {"300 K": [-376, -188, -56, null], "600 K": [-466, -271, -105, null], "900 K": [-520, -323, -144, null]}, "seebeck_coefficient_with_scattering_by_density_of_states_microvolt_per_K": {"300 K": [-331, -148, -35, null], "600 K": [-418, -226, -70, null], "900 K": [-469, -274, -101, null]}, "seebeck_coefficient_by_axis_microvolt_per_K": {"a": {"300 K": [-375, -187, -56, null], "600 K": [-466, -271, -105, null], "900 K": [-519, -323, -144, null]}, "b": {"300 K": [null, null, -56, null], "600 K": [-466, -271, -105, null], "900 K": [-519, -323, -144, null]}, "c": {"300 K": [-376, null, -56, null], "600 K": [-466, -272, -105, null], "900 K": [-520, -324, -145, null]}}, "conductivity_over_relaxation_time_1e18_per_ohm_m_s": {"300 K": [0.069, 0.69, 6.5, null], "600 K": [0.067, 0.67, 6.4, null], "900 K": [0.065, 0.65, 6.2, null]}, "conductivity_over_relaxation_time_by_axis_1e18_per_ohm_m_s": {"a": {"300 K": [0.075, 0.75, 7.0, null], "600 K": [0.073, 0.72, 6.9, null], "900 K": [0.07, 0.7, 6.7, null]}, "b": {"300 K": [null, null, 6.1, null], "600 K": [0.063, 0.62, 5.9, null], "900 K": [0.061, 0.6, 5.8, null]}, "c": {"300 K": [0.068, null, 6.4, null], "600 K": [0.066, 0.66, 6.3, null], "900 K": [0.064, 0.64, 6.1, null]}}, "fermi_level_above_the_conduction_band_bottom_eV": {"300 K": [-0.05, 0.03, 0.19, null], "600 K": [-0.15, -0.02, 0.17, null], "900 K": [-0.27, -0.09, 0.15, null]}, "conductivity_mass_in_electron_masses": {"300 K": [0.41, 0.41, 0.43, null], "600 K": [0.42, 0.42, 0.44, null], "900 K": [0.43, 0.44, 0.45, null]}, "seebeck_mass_in_electron_masses": {"300 K": [0.4, 0.4, 0.41, null], "600 K": [0.4, 0.4, 0.41, null], "900 K": [0.41, 0.41, 0.41, null]}, "highest_power_factor_over_relaxation_time_1e10_W_per_m_K2_s": {"300 K": null, "600 K": 7.2, "900 K": 13}, "doping_at_that_power_factor_per_cm3": {"300 K": null, "600 K": 6e+19, "900 K": 1e+20}, "seebeck_coefficient_at_that_power_factor_microvolt_per_K": {"300 K": null, "600 K": -136, "900 K": -134}, "gap_of_these_bands_eV": 3.77}, "ground_state": {"method": "r²SCAN", "program": "dft", "energy_above_hull_meV_per_atom": 0, "magnetic_order": "none"}, "notes_on_the_results": {"notes": ["The bands are r²SCAN's, corrected by a fit to HSE06's own levels at 38 k-points. Near the edges the fit misses a point that is left out of it by about 1 meV, on average.", "The bands have a gap of 3.77 eV, against a gap of 2.52 eV in r²SCAN with spin–orbit coupling.", "Within 0.3 eV of their bottom, the conduction bands have minima at Γ (one valley).", "The sums count the calculated bands' states within 1.2 eV of the band edges, with BoltzTraP2's limit on the Fermi function's argument (fd._FD_XMAX) set to 60. For the second set, our script finds the mean squared velocity at each energy in bins of 0.005 meV, on up to eight randomly shifted k-meshes.", "BoltzTraP2 interpolated the bands from 246 k-points that symmetry leaves distinct, and misses further points near the edges by about 1 meV. The crystal's lattice planes lie up to 8.7 Å apart, so each k-point near a band edge was put on a line of 12 across the zone, at right angles to those planes. As a check, the sums were repeated with lines of half as many, and with a Fourier series that is smoother from one line to the next, each time with other random shifts. That changes the given tables of Seebeck coefficients and conductivities by 5% or less, with a coefficient's size taken as at least 86 μV/K and at most 500. Any that it changes by over 5%, or doesn't give, is null, as is an axis's coefficient wherever its conductivity is. So is any mass or power factor that rests on one, or itself changes by over 10%, or whose best doping isn't settled.", "A Seebeck coefficient is also null where the Fermi level would lie over 0.5 eV beyond the gap, which wasn't calculated."]}, "run_times": {"this_property": ["r²SCAN+SOC single point with band energies, 4 runs (28 atoms, 45 k-points): from 23 s (bands at 8 k-points) to 65 s (bands at 49 k-points) on 16 vCPUs (AMD EPYC), summing to 3.1 min.", "Gaussian-process model of a hybrid's correction to the bands, 3 runs: 1 s each on 4 vCPUs (AMD EPYC), summing to 3 s.", "HSE06+SOC single point with band energies, 5 runs (28 atoms, 12 k-points, bands at 6 k-points, light settings): 2.2 to 2.6 min each on 32 vCPUs (AMD EPYC), summing to 12 min.", "r²SCAN+SOC single point with band energies, 3 runs (28 atoms, 45 k-points): from 95 s to 3.4 min (both of those: bands at 57 k-points) on 16 vCPUs (Intel Xeon), summing to 7.8 min.", "BoltzTraP2, band interpolation and Boltzmann transport, 3 runs (28 atoms): from 21 s (28 bands, 176 irreducible k-points) to 22 s (30 bands, 246 irreducible k-points) on 4 vCPUs (AMD EPYC), summing to 65 s.", "BoltzTraP2, band interpolation and search for valleys (28 atoms, 30 bands, 82 irreducible k-points): 3 s on 4 vCPUs (AMD EPYC).", "Together these used 9.3 vCPU-hours."]}}